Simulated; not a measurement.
{"formula": "InGa2PaCl8", "space_group": "P2/m", "property": "relaxed structure and formation energy", "method": {"name": "r²SCAN+rVV10", "program": "dft", "known_error": "On compounds of Pa to Cm in our tests, with or without rVV10, it missed over 50 measured formation enthalpies by 0.07 to 0.08 eV per atom and 147 volumes by 2.2% on average. Its competing phases and elements may have used any of our builds. Put on one zero, their energies agreed within 0.13 meV per atom in nine of ten, but about one magnetic run in fifty ended in another state."}, "notes": ["The values with spin–orbit coupling rest on a further run, with no atom moved. All the others leave it out. With Pa to Cm we haven't tested the coupling's effect on the formation energy against measurement, and it can differ much between functionals and between programs.", "The hull is built from a list of measured and predicted phases of these elements, in the same method. Most of those were relaxed by a learned potential and then loosely by DFT, which in a few left the potential's cell as it was.", "In our tests the cohesive energies of Th to Cm missed by up to 1 eV per atom.", "A label such as Cl1 counts that element's sites, in the structure's order.", "Our list of phases has no other structure of this formula, so none was compared.", "Few compounds of Pa have been made, so a missing competing phase is likelier than usual.", "Protactinium has no stable isotope, so this crystal is radioactive.", "Where empty 5f levels set the gap, that in r²SCAN+rVV10 can be far narrower than a hybrid functional's, and we haven't tested it against measurement.", "With spin–orbit coupling a gap in r²SCAN+rVV10 is usually too narrow, so it needn't be nearer the real one than the gap without."], "caution": "Some of these results are doubtful; see the notes after them.", "structure": {"cell": {"a": 7.221, "b": 9.172, "c": 5.897, "beta": 108.47}, "sites": [["In", "1a", 0, 0, 0], ["Ga", "2l", 0.5, 0.2104, 0.5], ["Pa", "1b", 0, 0.5, 0], ["Cl", "2m", 0.2656, 0, 0.5338], ["Cl", "2n", 0.2127, 0.5, 0.4319], ["Cl", "4o", 0.2238, 0.2938, 0.9422]], "relaxed_in": "r²SCAN+rVV10", "before_relaxation": {"source": "a calculated one from the Alexandria database", "space_group": "P2/m", "cell": {"a": 6.885, "b": 9.162, "c": 7.128, "beta": 91.81}, "sites": [["In", "1a", 0, 0, 0], ["Ga", "2l", 0.5, 0.2128, 0.5], ["Pa", "1b", 0, 0.5, 0], ["Cl", "2m", 0.2959, 0, 0.3408], ["Cl", "2n", 0.2122, 0.5, 0.2976], ["Cl", "4o", 0.213, 0.2968, 0.8626]]}}, "values": {"formation_energy_eV_per_atom": -1.479, "energy_above_hull_meV_per_atom": 135, "cohesive_energy_eV_per_atom": 3.65, "band_gap_eV": 1.2, "gap_is_direct": true, "least_direct_gap_eV": 1.2, "density_g_per_cm3": 3.45, "volume_Å3_per_atom": 30.87, "magnetic_order": "none", "formation_energy_with_spin_orbit_eV_per_atom": -1.483, "band_gap_with_spin_orbit_eV": 1.04, "least_direct_gap_with_spin_orbit_eV": 1.05, "dimensions_of_bonding": 2, "is_polar": false, "nearest_neighbours_Å": {"Pa–Cl": 2.52, "Ga–Cl": 2.62, "In–Cl": 3.12}, "neighbours": {"In": "6 Cl (2 at 3.12 and 4 at 3.22 Å) [2 more Cl at 3.82 Å]", "Ga": "2 Cl at 2.62 Å (85° apart) [4 more Cl at 3.32 to 3.35 Å]", "Pa": "6 Cl (2 at 2.52 and 4 at 2.58 Å) [PaCl₆ octahedron, angles 86 to 94°]", "Cl1": "2 Ga at 2.62 Å (95° apart) and 1 In at 3.12 Å", "Cl2": "1 Pa at 2.52 Å", "Cl3": "1 Pa at 2.58 Å and 1 In at 3.22 Å"}, "shortest_distances_of_other_pairs_Å": {"Ga–Ga": 3.86}, "lowest_mixture_of_other_formulas": [{"formula": "InGaCl4", "space_group": "P2/c", "share_of_atoms": 0.5, "formation_energy_eV_per_atom": -1.314, "structure_is_by_analogy": true}, {"formula": "PaCl4", "space_group": "I4_1/amd", "share_of_atoms": 0.417, "formation_energy_eV_per_atom": -2.295, "structure_is_from": "the Materials Project"}, {"formula": "Ga", "share_of_atoms": 0.083}], "energy_above_that_mixture_meV_per_atom": 135}, "notes_on_the_results": {"notes": ["DFT reaches this structure both by itself and after a learned potential has taken the relaxation's first steps. No distortion of lower symmetry was looked for, except any that an order of spins or orbitals brings, so the crystal may be unstable against one.", "The crystal's relaxation moved far from the starting structure.", "Through its 6 Cl, In shares edges with 2 Pa. Through its 6 Cl, Pa shares edges with 2 In. That count leaves out Ga.", "The strongest bonds, judged by their lengths, form layers, and the shortest contact between those is Cl–Cl at 3.41 Å.", "The formation energy is relative to fcc In, α-Ga, tetragonal Pa and Cl₂ molecules.", "No moments survive from a start with parallel spins.", "The band gap is direct, at the zone-boundary point k = (0.5, 0, −0.5). The valence bands are as high at a point near k = (0.37, 0, −0.29), to within 0.01 eV. Here k is in the reciprocal axes of the conventional cell."]}, "run_times": {"relaxation_and_ground_state": ["The learned potential PET-MAD, first guess at the structure, which DFT may not use (12 atoms): 13 s on 4 vCPUs (AMD EPYC).", "r²SCAN+rVV10 single point, 3 runs (12 atoms): from 14 s (20 k-points) to 32 s (24 k-points, spin-polarised) on 4 vCPUs (Intel Xeon), summing to 77 s.", "r²SCAN+rVV10 relaxation, 5 runs (12 atoms): from 5 s (20 k-points, 2 steps) to 31 s (24 k-points, 11 steps) on 16 vCPUs (Intel Xeon), summing to 79 s.", "r²SCAN+rVV10 single point with band energies, 2 runs (12 atoms, 36 k-points): 12 s (bands at 31 k-points) and 15 s (bands at 78 k-points) on 16 vCPUs (Intel Xeon).", "r²SCAN+rVV10 single point with band energies (12 atoms, 36 k-points, bands at 20 k-points): 17 s on 4 vCPUs (Intel Xeon).", "r²SCAN+rVV10+SOC single point with band energies, 2 runs (12 atoms, 20 k-points): 13 s (bands at 13 k-points) and 14 s (with a search for the band edges over many further k-points) on 16 vCPUs (Intel Xeon).", "Together these used 43 vCPU-minutes."]}}